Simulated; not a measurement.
{"formula": "Cs2RbGa9", "space_group": "I-4m2", "property": "relaxed structure and formation energy", "method": {"name": "r²SCAN", "program": "dft", "known_error": "On alloys and other crystals with few anions or none in our tests, it missed measured formation enthalpies by 0.05 eV per atom and volumes by 1.5% on average. Its competing phases and elements may have used any of our builds. Put on one zero, their energies agreed within 0.13 meV per atom in nine of ten, but about one magnetic run in fifty ended in another state."}, "notes": ["A learned potential took the relaxation's first steps, and DFT finished it. No distortion of lower symmetry was looked for, except any that an order of spins or orbitals brings, so the crystal may be unstable against one.", "The hull is built from a list of measured and predicted phases of these elements, in the same method. Most of those were relaxed by a learned potential and then loosely by DFT, which in a few left the potential's cell as it was.", "A label such as Ga1 counts that element's sites, in the structure's order.", "The formation energy is relative to bcc Cs, bcc Rb and α-Ga.", "Our list of phases has no other structure of this formula, so none was compared."], "caution": "Some of these results are doubtful; see the notes after them.", "values": {"formation_energy_eV_per_atom": -0.227, "energy_above_hull_meV_per_atom": 0, "cohesive_energy_eV_per_atom": 2.53, "band_gap_eV": 0.36, "gap_is_direct": false, "least_direct_gap_eV": 0.56, "density_g_per_cm3": 5.3, "volume_Å3_per_atom": 25.55, "magnetic_order": "none", "dimensions_of_bonding": 3, "is_polar": false, "nearest_neighbours_Å": {"Ga–Ga": 2.45, "Rb–Ga": 3.63, "Cs–Cs": 3.71}, "neighbours": {"Cs": "1 Cs at 3.71 Å, 2 Rb at 3.72 Å and 16 Ga at 3.72 to 4.12 Å", "Rb": "12 Ga (4 at 3.63 and 8 at 3.80 Å) and 4 Cs at 3.72 Å", "Ga1": "4 Ga at 2.57 Å and 4 Cs at 3.72 Å", "Ga2": "5 Ga at 2.45 to 2.82 Å, 3 Cs (2 at 3.76 and 1 at 3.77 Å) and 2 Rb at 3.80 Å", "Ga3": "6 Ga at 2.58 to 2.82 Å, 1 Rb at 3.63 Å and 4 Cs (2 at 3.76 and 2 at 4.12 Å) [2 more Ga at 3.72 to 3.97 Å]"}, "lowest_mixture_of_other_formulas": [{"formula": "CsGa3", "space_group": "I-4m2", "share_of_atoms": 0.667, "formation_energy_eV_per_atom": -0.226, "structure_is_from": "the Materials Project"}, {"formula": "RbGa3", "space_group": "I-4m2", "share_of_atoms": 0.333, "formation_energy_eV_per_atom": -0.226, "structure_is_from": "the Materials Project"}], "energy_above_that_mixture_meV_per_atom": -1}, "structure": {"cell": {"a": 6.38, "c": 15.066}, "sites": [["Cs", "4e", 0, 0, 0.1231], ["Rb", "2c", 0, 0.5, 0.25], ["Ga", "2d", 0, 0.5, 0.75], ["Ga", "8i", 0.192, 0, 0.3599], ["Ga", "8i", 0.2914, 0, 0.5256]], "relaxed_in": "r²SCAN", "before_relaxation": {"source": "a calculated one from the Open Quantum Materials Database", "space_group": "I-4m2", "cell": {"a": 6.431, "c": 15.296}, "sites": [["Cs", "4e", 0, 0, 0.1215], ["Rb", "2c", 0, 0.5, 0.25], ["Ga", "2d", 0, 0.5, 0.75], ["Ga", "8i", 0.1931, 0, 0.3596], ["Ga", "8i", 0.2909, 0, 0.5254]]}}, "notes_on_the_results": {"notes": ["With a gap as narrow as this crystal's, r²SCAN can put the wrong valley lowest, as it does in Ge.", "The relaxed crystal is itself among the listed phases, one from OQMD.", "No moments survive from a start with parallel spins.", "The band gap is indirect, from a point near k = (0.38, 0, 1) to a point near k = (0.39, 0.39, 1). The least direct gap lies at a point near k = (0.37, 0.37, 1). Here k is in the reciprocal axes of the conventional cell.", "In r²SCAN, a gap as narrow as this crystal's is often half the real one, or less."]}, "run_times": {"relaxation_and_ground_state": ["The learned potential PET-MAD, first guess at the structure, which DFT may not use (12 atoms): 12 s on 4 vCPUs (AMD EPYC).", "r²SCAN single point, 2 runs (12 atoms): 15 s (147 k-points) and 16 s (32 k-points, spin-polarised) on 4 vCPUs (AMD EPYC).", "r²SCAN relaxation (12 atoms, 75 k-points, 5 steps): 16 s on 4 vCPUs (AMD EPYC).", "r²SCAN single point with band energies, 2 runs (12 atoms, 75 k-points): 10 s (bands at 62 k-points) and 10 s (bands at 66 k-points) on 16 vCPUs (AMD EPYC).", "r²SCAN single point with band energies, 3 runs (12 atoms, 75 k-points): from 15 s (bands at 12 k-points) to 28 s (bands at 46 k-points) on 4 vCPUs (AMD EPYC), summing to 67 s.", "Together these used 14 vCPU-minutes."]}}